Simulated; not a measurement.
{"formula": "CuTiSn2S5", "space_group": "Cmc2_1", "property": "surface energy and work function", "of": {"face": "(0 2 1)", "terminations": ["Sn, with S at 1.28 Å beneath it as cut", "S, with S at 0.25 Å, Sn at 0.70 Å and S at 1.24 Å beneath it as cut"]}, "method": {"name": "r²SCAN+rVV10 on a slab", "program": "dft", "known_error": "In our r²SCAN tests, work functions were 0.2 eV too low on average and up to 0.7 (37 faces of 16 crystals), and five elements' mean surface energies within 21% of measurement; compounds' are untested."}, "notes": ["The surface stress is rough: in our test on one face of a metal, it went from 0.8 to 1.9 N/m with the mesh and the thickness.", "The cut isn't flat, but goes round some atoms.", "The slab's two sides differ, so its energy and stress are their means, and any pair of numbers is in the order of the terminations.", "The slab is bare and stoichiometric. A learned potential (PET-OMat) chose its cut and starting positions, from which r²SCAN+rVV10 relaxed it, with its middle held. A reconstruction may have been missed, and no other thickness was tried.", "The values leave out spin–orbit coupling."], "caution": "Some of these results are doubtful; see the notes after them.", "structure": {"cell": {"a": 3.623, "b": 16.453, "c": 12.204}, "sites": [["Cu", "4a", 0, 0.0812, 0], ["Ti", "4a", 0, 0.2918, 0.4323], ["Sn", "4a", 0, 0.3841, 0.795], ["Sn", "4a", 0, 0.3983, 0.17], ["S", "4a", 0, 0.0181, 0.1652], ["S", "4a", 0, 0.1372, 0.4399], ["S", "4a", 0, 0.2116, 0.06], ["S", "4a", 0, 0.225, 0.7873], ["S", "4a", 0, 0.4345, 0.3901]], "relaxed_in": "r²SCAN+rVV10", "starting_structure": "a calculated one from the Alexandria database", "slab": {"atoms": 36, "thickness_A": 13.6, "surface_cell": {"a": 3.62, "b": 14.83, "gamma": 83.0}}}, "values": {"mean_surface_energy_J_per_m2": 0.38, "work_function_eV": [4.12, 5.79], "mean_tensile_surface_stress_averaged_over_directions_N_per_m": 0.3, "outer_atoms_move_out_from_slab_middle_A": [{"Sn": -0.01}, {"S": 0.05}]}, "ground_state": {"method": "r²SCAN+rVV10", "program": "dft", "energy_above_hull_meV_per_atom": 79, "magnetic_order": "none"}, "notes_on_the_results": {"notes": ["The atoms of so soft a crystal can stay where the learned potential left them, with forces under the limit, so the outer atoms' moves are unsure.", "The cut breaks 7.5 Sn–S (2.68 to 2.90 Å) bonds per nm², besides 3.8 Sn–S (3.20 Å) contacts, for the two new faces together.", "Another cut of this face gives 0.42 J/m², as the mean of its two sides.", "The remaining notes are on the crystal's structure and ground state.", "The crystal's relaxation moved far from the starting structure.", "The crystal's strongest bonds, judged by their lengths, formed layers before its relaxation, and now form a three-dimensional network."]}, "run_times": {"this_property": ["The learned potential PET-OMat, first guess at the structure, which DFT may not use (18 atoms): 9 s on 4 vCPUs (AMD EPYC).", "The learned potential PET-OMat, screening and relaxations of candidate slabs, 4 runs: from 45 s (at most 112 atoms, 1 face) to 7.1 min (at most 112 atoms, 14 faces) on 16 vCPUs (AMD EPYC), summing to 11 min.", "r²SCAN+rVV10 relaxation in a fixed cell, 6 runs (cell with vacuum): from 54 s (18 atoms, 50 k-points, 8 steps) to 4.5 min (36 atoms, 30 k-points, 12 steps) on 16 vCPUs (Intel Xeon), summing to 12 min.", "r²SCAN+rVV10 single point, 9 runs: from 59 s (18 atoms, 105 k-points, cell with vacuum) to 2.3 min (18 atoms, 630 k-points) on 16 vCPUs (Intel Xeon), summing to 15 min.", "Together these used 10 vCPU-hours.", "These runs were for 6 cuts of its faces together."]}}